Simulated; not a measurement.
{"formula": "Li4CrNbW2O12", "space_group": "P1", "property": "refractive index and optical absorption", "method": {"name": "r²SCAN+U by independent particles, moved to HSE06's gap, without excitons, local fields, phonons or spin–orbit coupling", "program": "dft", "known_error": "We have no test on magnets, and in our tests on 54 other crystals with direct gaps over 1.2 eV, it missed the refractive index measured below the gap by 3% on average."}, "notes": ["In a magnet one shift for all transitions is crude, and those within an ion's own shell, which colour many such crystals, are missing. If p, d or f levels of W form a band edge, spin–orbit coupling mixes them, which can brighten a weak or forbidden transition, though not one that parity forbids.", "Spin–orbit coupling, which is left out, narrows the band gap by an estimated 0.09 eV, and may move the onsets by as much.", "The onsets share the error of HSE06's gap. In our tests on 44 magnetic insulators of 3d metals, HSE06 missed the measured gap, mostly an edge of absorption, by 0.7 eV on average, and was usually too wide.", "The remaining notes are on the crystal's structure and ground state.", "In our tests on oxides, the gap in r²SCAN with a U missed measured ones by 0.5 eV on average, and was about as often too wide as too narrow.", "r²SCAN+U can choose the wrong magnetic order, or give one to a crystal that really has none."], "structure": {"cell": {"a": 5.072, "b": 5.401, "c": 7.407, "alpha": 94.66, "beta": 90.03, "gamma": 90.26}, "sites": [["Li", "1a", 0, 0, 0], ["Li", "1a", 0.0079, -0.009, 0.4712], ["Li", "1a", 0.4985, 0.5322, 0.994], ["Li", "1a", 0.5053, 0.6504, 0.3998], ["Cr", "1a", 0.0044, 0.5917, 0.1905], ["Nb", "1a", 0.5049, 0.0666, 0.7119], ["W", "1a", 0.5131, 0.1026, 0.2098], ["W", "1a", 0.9963, 0.5601, 0.6902], ["O", "1a", 0.1202, 0.6039, 0.9289], ["O", "1a", 0.1801, 0.2804, 0.6241], ["O", "1a", 0.2072, 0.9051, 0.2481], ["O", "1a", 0.3085, 0.7833, 0.6231], ["O", "1a", 0.3218, 0.4011, 0.2429], ["O", "1a", 0.371, 0.0994, 0.9455], ["O", "1a", 0.6313, 0.0958, 0.4444], ["O", "1a", 0.6848, 0.4164, 0.7546], ["O", "1a", 0.6939, 0.7988, 0.134], ["O", "1a", 0.8011, 0.2832, 0.1267], ["O", "1a", 0.8234, 0.9094, 0.7531], ["O", "1a", 0.8867, 0.6125, 0.4502]], "relaxed_in": "r²SCAN+U (U = 1 eV on Cr and 3 eV on W)", "starting_structure": "a calculated one from the Alexandria database"}, "values": {"refractive_index_at_long_wavelengths": 2.23, "electronic_permittivity": 4.95, "refractive_index_at_589_nm": 2.31, "refractive_index_at_589_nm_by_polarisation": {"at 47° from c": 2.29, "at 26° from a": 2.31, "at 44° from c": 2.33}, "birefringence_at_long_wavelengths": 0.036, "birefringence_at_589_nm": 0.045, "abbe_number": 20, "onset_of_direct_absorption_at_1_per_μm_eV": 3.63, "onset_above_band_gap_eV": 0.3, "onset_of_direct_absorption_at_10_per_μm_eV": 4.09, "direct_absorption_at_589_nm_per_μm": 0, "efficiency_of_an_ideal_solar_cell_0.5_μm_thick_by_direct_absorption_percent": 0.9}, "ground_state": {"method": "r²SCAN+U", "program": "dft", "energy_above_hull_meV_per_atom": 27, "magnetic_order": "antiferromagnetic"}, "notes_on_the_results": {"notes": ["Every transition is moved up by 1.07 eV, which makes the least direct gap 3.46 eV, as in HSE06. The band gap in HSE06 is 3.34 eV, and without phonons nothing is absorbed between the two. The calculated cell, of 40 atoms, is nearly 4 copies of a smaller one, whose bands it folds together, so the least direct gap here may be an indirect gap of that smaller cell.", "The transition across r²SCAN+U's least direct gap is forbidden or nearly so: its Kane energy 2|p|²/m is under 0.01 eV. The first transition at that point whose mean Kane energy is 1 eV or more lies 1.86 eV higher.", "The polarisations' onsets lie close together: their spread, from where one reaches 1 per μm to where all do, is 0.05 eV.", "Up to 10 eV, the mean ε₂, smoothed by 0.1 eV, has a peak of 8.3 at 6.0 eV."]}, "run_times": {"this_property": ["HSE06 single point with band energies (40 atoms, 3×3×3 k-mesh, bands at 10 k-points, spin-polarised): 6.0 min on 16 vCPUs (Intel Xeon).", "r²SCAN+U single point with independent-particle optics (40 atoms, 96 k-points, 24-point k-mesh for the optics, 277 bands, k·p interpolation between the k-points, spin-polarised): 5.3 min on 16 vCPUs (Intel Xeon).", "r²SCAN+U single point with independent-particle optics (40 atoms, 96 k-points, 1 k-point for the optics, 93 empty bands, spin-polarised): 3.1 min on 16 vCPUs (Intel Xeon).", "Together these used 3.8 vCPU-hours."]}}